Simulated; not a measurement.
{"reaction": "SiCl3(Me-amd) → SiCl2(Me-amd) + Cl", "what": "Loss of Cl from trichloro(N,N'-dimethylacetamidinato)silane as a radical, in the gas", "ligands": {"Me-amd": "N,N'-dimethylacetamidinato"}, "about": "Each species is calculated as one uncharged molecule in vacuum, in its lowest form found, whatever its form in a real solid, liquid or vapour. Molecules are chosen to fill series, and some have never been made.", "series": ["Loss of Cl from MCl3(Me-amd) as a radical, in the gas", "Loss of X from Si(Me-amd)X3 as a radical, in the gas", "Loss of Cl from SiCl3Z as a radical, in the gas"], "method": {"program": "The DFT code, in Gaussian basis sets, with all electrons and scalar relativity (X2C).", "structures": "Shapes, conformers and spins were searched with the learned potential OrbMol-v2. The lowest few of each spin were then relaxed in PBE0-D3(BJ), which also gave the harmonic vibrations. That used x2c-TZVPPall on C and H, and the energies' basis on other atoms.", "energies": "Single points on those structures, each with a search for lower electronic states, in x2c-TZVPPall (quadruple zeta from K on) with added diffuse functions, and with no counterpoise correction. Open shells are unrestricted, and so is a singlet where that lowers it. Each species has the spin that is lowest in ωB97M-V, which is the main method. ωB97M(2) is a double hybrid.", "CCSD(T)": "On restricted Hartree–Fock orbitals, in x2c-TZVPPall, plus MP2's change on going to x2c-QZVPPall with added diffuse functions. Hf to Hg instead have cc-pwCVTZ-PP and cc-pwCVQZ-PP, with core potentials. The valence is correlated, with any shells just under it, and the rest is frozen. It isn't extrapolated to a complete basis.", "thermal_terms": "An ideal gas at 1 bar, of rigid rotors with PBE0-D3(BJ)'s unscaled harmonic vibrations. The entropy of modes under about 100 cm⁻¹ is damped by Grimme's formula. Only one conformer counts, so entropies and free energies of floppy molecules are rough. All the methods share these terms, and the spin–orbit shift.", "charges_and_bond_orders": "Intrinsic charges and spin populations come from the DFT code's own form of intrinsic atomic orbitals, and bond orders are Wiberg–Mayer indices in similar orbitals.", "spin_orbit_coupling": "Only degenerate radicals' first-order lowering is counted, from their PBE0 orbitals, or for a free atom from the DFT code's built-in PBE atom."}, "check_against_measurements": "On 36 measured main-group bond enthalpies (nearly all to H, halogens or alkyls, and none of them to Ga or In), ωB97M-V is off by a mean of 10 kJ/mol (3.1%), and passes the marks that were set beforehand. Its changes between like molecules are 18% off, and 40 of the 40 clear ones have the right sign. The other methods' mean errors are PBE0-D3(BJ) 4.7% on 39, r²SCAN-D4 5.4% on 39, ωB97M(2) 3.3%, CCSD(T) 3.3% on 38. Cases that the two ωB97M functionals were probably fitted to don't count for those.", "check_of_the_search": "Of 139 random reactions that were searched again, with 2.5 times the effort and other random starts, 0 of 263 species and 2 of 32 saddles came out over 4 kJ/mol lower. The largest fall in a barrier was 41 kJ/mol (13%). The reaction enthalpies moved by a mean of 0.1 kJ/mol (0.04%). That leaves out 1 whose repeat hadn't ended.", "products_less_reactants": {"enthalpy_at_298_K_kJ_per_mol": {"ωB97M-V": 458.8, "PBE0-D3(BJ)": 439.8, "r²SCAN-D4": 435.5, "ωB97M(2)": 454.5, "CCSD(T)": 448.0}, "agreement": "The 5 values agree on its sign. They span 23 kJ/mol, or 5% of ωB97M-V's.", "its_parts_kJ_per_mol": {"ωB97M-V electronic energy": 466.5, "spin–orbit shift": -3.7, "PBE0-D3(BJ) zero-point energy": -7.4, "heating to 298 K": 3.3}, "PBE0-D3(BJ)_entropy_at_298_K_J_per_mol_K": 155, "ωB97M-V_Gibbs_energy_at_1_bar_kJ_per_mol": {"298 K": 413, "500 K": 382, "700 K": 351}, "D3(BJ)_dispersion's_part_of_PBE0's_value_kJ_per_mol": 12.0}, "the_broken_bond_in_PBE0-D3(BJ)": {"ligand": "Cl", "distances_Å": {"Si–Cl": 2.117}, "bond_order": 0.74, "relaxed_force_constant_N_per_m": 198, "ligand's_intrinsic_charge_e": -0.4, "ligand's_Bader_charge_e": -0.77, "electronic_energy_to_part_the_unrelaxed_fragments_kJ_per_mol": 469, "their_relaxation_afterwards_kJ_per_mol": {"the rest": -23, "the ligand": 0}}, "ceilings_on_the_rate": {"method": "A rough ceiling, as no path was searched: the equilibrium constant, times the rate at which the two products would rejoin if every collision of hard spheres 5 Å across did so, and at most kT/h. A barrier to rejoining, a change of spin or the need to line up makes the real rate lower, perhaps by powers of ten. It's the forward rate alone, in the high-pressure limit, so a small molecule at a reactor's pressure can be far slower, and a surface far faster. The rates aren't checked against measurements, and an error of 10 kJ/mol changes one 8-fold at 300 °C. The methods share their entropies, whose error can be tenfold too, and isn't in the spread.", "200 °C": {"log10_of_the_rate_per_s": {"ωB97M-V": -32.7, "PBE0-D3(BJ)": -30.6, "r²SCAN-D4": -30.2, "ωB97M(2)": -32.3, "CCSD(T)": -31.5}, "spread_across_methods_in_powers_of_ten": 2.6, "in_ωB97M-V": {"set_by": "the products' parting", "ΔH_kJ_per_mol": 459, "log10_of_the_prefactor_of_exp(−ΔH/RT)_per_s": 17.9}}, "300 °C": {"log10_of_the_rate_per_s": {"ωB97M-V": -23.9, "PBE0-D3(BJ)": -22.2, "r²SCAN-D4": -21.8, "ωB97M(2)": -23.6, "CCSD(T)": -23.0}, "spread_across_methods_in_powers_of_ten": 2.1, "in_ωB97M-V": {"set_by": "the products' parting", "ΔH_kJ_per_mol": 459, "log10_of_the_prefactor_of_exp(−ΔH/RT)_per_s": 17.9}}, "400 °C": {"log10_of_the_rate_per_s": {"ωB97M-V": -17.8, "PBE0-D3(BJ)": -16.3, "r²SCAN-D4": -16.0, "ωB97M(2)": -17.4, "CCSD(T)": -16.9}, "spread_across_methods_in_powers_of_ten": 1.8, "in_ωB97M-V": {"set_by": "the products' parting", "ΔH_kJ_per_mol": 459, "log10_of_the_prefactor_of_exp(−ΔH/RT)_per_s": 17.9}}}, "species": [{"species": "SiCl3(Me-amd)", "name": "trichloro(N,N'-dimethylacetamidinato)silane", "formula": "C4H9Cl3N2Si", "spin": "singlet", "starts_relaxed": {"by the learned potential": 24, "by DFT, until clearly higher": 1}, "in_PBE0-D3(BJ)": {"bonds_to_the_centre": [{"ligand": "Cl", "count": 2, "distances_Å": {"Si–Cl": 2.073}, "bond_order": 0.83, "relaxed_force_constant_N_per_m": 237, "ligand's_intrinsic_charge_e": -0.34}, {"ligand": "Cl", "count": 1, "distances_Å": {"Si–Cl": 2.117}, "bond_order": 0.74, "relaxed_force_constant_N_per_m": 198, "ligand's_intrinsic_charge_e": -0.4}, {"ligand": "Me-amd", "count": 1, "binds": "by 2 of its 2 possible donor atoms", "distances_Å": {"Si–N": [1.795, 1.955]}, "sum_of_those_bonds'_orders": 1.09, "ligand's_intrinsic_charge_e": -0.14}], "angles_degrees": {"Cl–Si–Cl": [97, 115], "Cl–Si–N": [91, 96, 121, 164], "N–Si–N": [68]}, "centre's_charge_e": {"intrinsic": 1.22, "Bader": 3.02}, "dipole_moment_D": 7.37, "highest_filled_level_eV": -7.14, "orbital_gap_eV": 6.4, "zero_point_energy_kJ_per_mol": 363.5, "entropy_at_298_K_J_per_mol_K": 482, "strongest_harmonic_infrared_bands_[cm⁻¹,km/mol]": [[489, 145], [547, 98], [616, 117], [1544, 260], [1722, 210]], "atoms_Å": "Si 0.000 0.000 0.000; Cl -1.531 -1.340 0.400; Cl -1.044 1.764 0.529; Cl 1.461 0.115 1.467; C 0.106 1.616 -2.550; N 0.359 0.497 -1.687; C 1.024 -0.630 -2.011; C 1.625 -0.887 -3.338; N 1.010 -1.376 -0.954; C 1.565 -2.670 -0.724; H 1.035 2.065 -2.913; H -0.433 2.366 -1.977; H -0.509 1.335 -3.409; H 0.852 -0.833 -4.108; H 2.104 -1.862 -3.383; H 2.363 -0.115 -3.563; H 0.769 -3.375 -0.471; H 2.101 -3.046 -1.597; H 2.258 -2.628 0.119"}}, {"species": "SiCl2(Me-amd)", "name": "dichloro(N,N'-dimethylacetamidinato)silicon", "formula": "C4H9Cl2N2Si", "spin": "doublet", "⟨S²⟩_in_ωB97M-V": 0.752, "starts_relaxed": {"by the learned potential": 24, "by DFT, until clearly higher": 1}, "in_PBE0-D3(BJ)": {"bonds_to_the_centre": [{"ligand": "Cl", "count": 1, "distances_Å": {"Si–Cl": 2.143}, "bond_order": 0.8, "relaxed_force_constant_N_per_m": 170, "ligand's_intrinsic_charge_e": -0.39}, {"ligand": "Cl", "count": 1, "distances_Å": {"Si–Cl": 2.085}, "bond_order": 0.86, "relaxed_force_constant_N_per_m": 231, "ligand's_intrinsic_charge_e": -0.35}, {"ligand": "Me-amd", "count": 1, "binds": "by 2 of its 2 possible donor atoms", "distances_Å": {"Si–N": [1.806, 1.977]}, "sum_of_those_bonds'_orders": 1.13, "ligand's_intrinsic_charge_e": -0.16}], "angles_degrees": {"Cl–Si–Cl": [101], "Cl–Si–N": [95, 98, 110, 162], "N–Si–N": [68]}, "centre's_charge_e": {"intrinsic": 0.9, "Bader": 2.28}, "centre's_intrinsic_spin_population": 0.7, "dipole_moment_D": 7.01, "highest_filled_level_eV": -5.14, "orbital_gap_eV": 3.37, "zero_point_energy_kJ_per_mol": 356.1, "entropy_at_298_K_J_per_mol_K": 472, "strongest_harmonic_infrared_bands_[cm⁻¹,km/mol]": [[496, 141], [523, 97], [1548, 230], [1681, 184], [3031, 126]], "atoms_Å": "Si 0.000 0.000 0.000; Cl -2.140 -0.004 0.102; Cl 0.449 1.802 0.947; C -0.433 -2.218 2.011; N 0.315 -1.387 1.112; C 1.607 -1.527 0.777; C 2.495 -2.575 1.333; N 1.882 -0.600 -0.096; C 3.124 -0.262 -0.710; H -0.402 -3.271 1.717; H -0.072 -2.129 3.040; H -1.471 -1.892 1.986; H 3.484 -2.548 0.882; H 2.594 -2.437 2.411; H 2.054 -3.560 1.169; H 3.008 -0.222 -1.794; H 3.908 -0.986 -0.479; H 3.456 0.724 -0.372"}}, {"species": "Cl", "name": "chlorine atom", "formula": "Cl", "smiles": "[Cl]", "spin": "doublet", "⟨S²⟩_in_ωB97M-V": 0.752}], "run_times": ["search over shapes, conformers and spins, with the learned potential OrbMol-v2, 2 runs (18 to 19 atoms): 94 to 101 s each on 4 vCPUs (AMD EPYC).", "PBE0-D3(BJ) relaxations and vibrations, in the DFT code, 2 runs (18 to 19 atoms): 287 to 315 s each on 8 vCPUs (AMD EPYC).", "single points in four functionals, with PBE0's charges and bond orders, in the DFT code, 2 runs (18 to 19 atoms): 113 to 164 s each on 8 vCPUs (AMD EPYC).", "PBE0-D3(BJ) relaxations and vibrations, in the DFT code (1 atoms): 5 s on 4 vCPUs (Intel Xeon).", "single points in four functionals, with PBE0's charges and bond orders, in the DFT code (1 atoms): 7 s on 4 vCPUs (Intel Xeon).", "CCSD(T) in a triple-zeta basis, and MP2 in a quadruple-zeta one, in the DFT code, 2 runs (18 to 19 atoms): 430 to 1,300 s each on 32 vCPUs (AMD EPYC).", "CCSD(T) in a triple-zeta basis, and MP2 in a quadruple-zeta one, in the DFT code, in which at least one calculation stopped for want of memory (18 atoms): 166 s on 16 vCPUs (AMD EPYC).", "CCSD(T) in a triple-zeta basis, and MP2 in a quadruple-zeta one, in the DFT code (1 atoms): 4 s on 4 vCPUs (AMD EPYC).", "PBE0-D3(BJ) single points of the two unrelaxed fragments, in the DFT code (18 atoms): 9 s on 8 vCPUs (AMD EPYC)."]}